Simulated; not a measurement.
{"formula": "BaAgMgF7", "space_group": "P2_1/c", "property": "magnetic ground state among collinear orders", "method": {"name": "r²SCAN", "program": "dft", "known_error": "On insulators without a U in our tests, it told rightly whether a magnet has a net moment or is an antiferromagnet in 124 of 135, missed measured ordered moments by 0.4 μB on average, and gave an order to 9 of 22 that really have none. Its competing phases and elements may have used any of our builds. Put on one zero, their energies agreed within 0.13 meV per atom in nine of ten, but about one magnetic run in fifty ended in another state."}, "notes": ["The moments are spins alone, and a site's is that within a sphere whose radius is about 0.4 of its atom's shortest bond.", "A label such as F1 counts that element's sites, in the structure's order."], "caution": "Some of these results are doubtful; see the notes after them.", "values": {"magnetic_order": "antiferromagnetic", "kind_of_order_is_decided_in_this_method": true, "net_moment_μB_per_formula_unit": 0.0, "site_moments_μB": {"Ag": [0.95, -0.95], "F1": [0.17, -0.17], "F2": [0.2, -0.2], "F3": [0.16, -0.16], "F4": [0.13, -0.13], "F5": [0.15, -0.15], "F7": [0.15, -0.15]}, "list_of_orders": [{"order": "spins opposed in all of the Ag–Ag pairs at 4.81 Å, none at 5.31 Å, none at 5.58 Å and all at 5.61 Å", "energy_meV_per_magnetic_atom": -4.1}, {"order": "the ground state's order (spins opposed in all of the Ag–Ag pairs at 4.81 Å, all at 5.31 Å, all at 5.58 Å and none at 5.61 Å)", "energy_meV_per_magnetic_atom": -4.0}, {"order": "spins opposed in none of the Ag–Ag pairs at 4.81 Å, none at 5.31 Å, half at 5.58 Å and 1/4 at 5.61 Å", "energy_meV_per_magnetic_atom": -3.9}, {"order": "spins opposed in none of the Ag–Ag pairs at 4.81 Å, all at 5.31 Å, half at 5.58 Å and 3/4 at 5.61 Å", "energy_meV_per_magnetic_atom": -3.0}, {"order": "parallel spins", "energy_meV_per_magnetic_atom": 0}]}, "structure": {"cell": {"a": 5.609, "b": 10, "c": 9.74, "beta": 92.91}, "sites": [["Ag", "4e", 0.1937, 0.1107, 0.3167], ["Ba", "4e", 0.2677, 0.6779, 0.4973], ["Mg", "4e", 0.3084, 0.1074, 0.6921], ["F", "4e", 0.0214, 0.2119, 0.7529], ["F", "4e", 0.103, 0.0403, 0.1246], ["F", "4e", 0.1351, 0.5493, 0.1205], ["F", "4e", 0.2558, 0.2002, 0.5103], ["F", "4e", 0.3752, 0.561, 0.8778], ["F", "4e", 0.3979, 0.0374, 0.8687], ["F", "4e", 0.4872, 0.2198, 0.2524]], "relaxed_in": "r²SCAN", "starting_structure": "a calculated one from the Materials Project"}, "ground_state": {"method": "r²SCAN", "program": "dft", "energy_above_hull_meV_per_atom": 31}, "notes_on_the_results": {"notes": ["By their coarse meshes of k-points, the list's energies can be several meV off.", "Spins are opposed in all of the Ag–Ag pairs at 4.81 Å and in all at 5.31 Å. The spins form alternating (100) layers, 2.2 to 3.4 Å apart.", "This is the lowest state found from 14 collinear starts. The list's distances and energies, per Ag, are from rougher runs with fewer k-points, on the structure relaxed from parallel spins. With the full k-points, and relaxed only where that promised a gain, this state lies 4.0 meV per Ag below parallel spins. Relaxing this order promised next to no gain, so its structure is the one to which the parallel start relaxed. The order that is lowest in the list has no final run to set against this one, so the pattern of the opposed spins is in doubt. The list leaves out further states, from −2.1 up.", "Without a U, the gap in r²SCAN of a compound with moments on an open d shell can be several times too narrow."]}}